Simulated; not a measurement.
{"formula": "Co3GaAl2", "space_group": "P4/mmm", "property": "phonon-limited electrical resistivity", "method": {"name": "An attempt at harmonic phonons and their coupling to the electrons by linear response in r²SCAN, without spin–orbit coupling, and then at the Boltzmann equation, whose result our own script scales to the converged plasma energy", "program": "dft", "known_error": "In our tests it gave 0.35 to 1.6 times the measured resistivities of 37 compounds, and typically 0.85 times."}, "notes": ["Ga and Al are ordered here on sites with like surroundings, over which a real sample may mix them at random. The resistivity is the ordered model's. Scattering by disorder is left out, and can far outweigh the phonons', so the disordered alloy's may be many times higher.", "The remaining notes are on the crystal's structure and ground state.", "r²SCAN can give a metal moments that are too large, or that the real one lacks, and can choose the wrong order."], "caution": "Some of these results are doubtful; see the notes after them.", "values": {"resistivity_300K_microohm_cm": null}, "structure": {"cell": {"a": 2.858, "c": 8.432}, "sites": [["Co", "1a", 0, 0, 0], ["Co", "2g", 0, 0, 0.3333], ["Ga", "1d", 0.5, 0.5, 0.5], ["Al", "2h", 0.5, 0.5, 0.1656]], "relaxed_in": "r²SCAN", "starting_structure": "a calculated one from the Alexandria database"}, "ground_state": {"method": "r²SCAN", "program": "dft", "energy_above_hull_meV_per_atom": 0, "magnetic_order": "antiferromagnetic"}, "notes_on_the_results": {"notes": ["No value is given. The ground state has moments, which a run in PBEsol didn't keep, and this calculation is of the crystal without them.", "The run's numbers follow all the same. They may be far off.", "The DFT code relaxed the crystal again in r²SCAN, where its volume is 1.3% smaller. Linear response gave its harmonic phonons and their coupling to the electrons, on a mesh that stands for a supercell 11 Å wide. The electrons' smearing of 0.4 eV, with which the phonons were calculated, can hide a weak charge-density wave. For the sums over the Fermi surface, the phonons and their coupling were interpolated onto a much denser mesh.", "By the Boltzmann equation, phonons give a perfect crystal 4.64 μΩ cm at 300 K, as the inverse of its mean conductivity. It is 4.43 in the plane of a and b, and 5.12 along c.", "Carriers, in r²SCAN: a plasma energy of 3.80 eV, 0.33 states per eV per atom at the Fermi level, and a root mean square speed of 0.43 × 10⁶ m/s. The plasma energy is a root mean square over directions. It is 3.90 in the plane of a and b, and 3.58 along c.", "Scattering: λ = 0.07, and λ_tr = 0.06 with each collision counted by how much it turns the current. Half of λ_tr comes from phonons under 27.8 meV. The lifetime, by Drude's formula, is 73.2 fs.", "In μΩ cm, the resistivity is 1207 λ_tr over the square of the plasma energy in eV, times 0.89 for how fully 300 K excites the phonons, and times 0.97 for the rest: the current favours the states that scatter least, and the bands change within kT of the Fermi level. With only the temperature and the phonons' excitation changed, as in Ziman's formula, it rises by 0.405% per K at 300 K, and falls to 0.40 μΩ cm at 77 K, where that formula errs high. Half of the resistivity at 77 K comes from phonons under 24.0 meV.", "The mean free path, weighted by the current, is 59.1 nm. A square wire 8 nm wide along a, the best of three directions at right angles, would have 35.6 μΩ cm, if its walls scatter every electron diffusely. Wires in other directions may differ: in our two tests on cubic metals, they gave up to 7% more in NiAl, and about twice as much in ReO₃.", "By Drude's formula, the resistivity is scaled from the plasma energy on the Fermi surface's mesh to the converged one. The mean free path isn't scaled, and its change with the mesh isn't given. With an eighth of the points on the mesh for the Fermi surface, the resistivity comes out 1% lower, and the wire's differs by under 1%. The full mesh's density of states is within 3% of the converged one. The phonons' own mesh wasn't refined. At q = (0, 0, 0.5), q = (0.5, 0, 0.5) and q = (0.5, 0.5, 0.5) in the reciprocal axes of the cell that is given, where a distortion would double the primitive cell, the phonons are merely interpolated, so an instability there could be missed.", "The remaining notes are on the crystal's structure and ground state.", "In its magnetic order, a distortion strains the crystal by up to 1.6%, which is averaged out in the structure that is given."]}, "run_times": {"this_property": ["r²SCAN single point, 2 runs (6 atoms): 5 s (128 k-points) and 9 s (1,152 k-points) on 4 vCPUs (AMD EPYC).", "r²SCAN relaxation (6 atoms, 486 k-points, 6 steps): 11 s on 4 vCPUs (AMD EPYC).", "r²SCAN DFPT electron–phonon coupling with its ground state, Boltzmann resistivity and Eliashberg equations (6 atoms, 432 k-points, 16-point q-mesh, 8,192-point fine k- and q-mesh): 17 min on 16 vCPUs (AMD EPYC).", "Together these used 4.5 vCPU-hours."]}}